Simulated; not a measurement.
{"formula": "SnB2O3F2", "space_group": "P31m", "property": "second-order optical susceptibility", "method": {"name": "r²SCAN perturbation theory to third order, for the electrons at low frequency with the ions held", "program": "The DFT code, with our own scripts for the figures over directions", "known_error": "In our tests on 17 crystals with gaps over 1.5 eV in r²SCAN, a main entry was typically 15% from the one measured with infrared light and at worst 3 times it, in NaNO₂, and small entries were far rougher."}, "notes": ["The response has local fields but no excitons, and keeps r²SCAN's own gap, which is about 5.1 eV on its k-mesh, though a mesh can miss the band edges.", "d is half of χ⁽²⁾, in Voigt's notation with x along a and z along c. Symmetry, and Kleinman's at low frequency, gives the entries that aren't listed, and all change sign in the inverted crystal.", "A powder's d is Kurtz and Perry's root mean square over orientations, which ignores phase matching. The largest d is a size, without its sign.", "Where a cation has a lone pair, as Pb, Bi and Sn can, r²SCAN can greatly overstate the polar distortion, as it did in PbTiO₃ and Sn₂P₂S₆.", "The values leave out spin–orbit coupling.", "The remaining notes are on the crystal's structure and ground state.", "The gap in r²SCAN is typically 20 to 30% too narrow, by our tests."], "values": {"powder_d_pm_per_V": 1.23, "largest_d_with_pump_and_harmonic_polarised_alike_pm_per_V": 1.72, "light_polarised_for_that_d": "at θ = 82° from z and φ = 60° from x", "d_pm_per_V": {"d11": 1.66, "d33": 1.02, "d31": -0.26}, "refractive_indices_for_light_polarised": {"across c": 1.816, "along c": 1.783}, "miller_ratio_pm_per_V": 0.106}, "structure": {"cell": {"a": 4.509, "c": 4.78}, "sites": [["Sn", "1a", 0, 0, 0], ["B", "2b", "1/3", "2/3", 0.3987], ["O", "3c", 0.3941, 0, 0.2948], ["F", "2b", "1/3", "2/3", 0.6945]], "relaxed_in": "r²SCAN", "starting_structure": "a calculated one from the Open Quantum Materials Database"}, "ground_state": {"method": "r²SCAN", "program": "dft", "energy_above_hull_meV_per_atom": 0, "magnetic_order": "none"}, "notes_on_the_results": {"notes": ["Miller's ratio is the powder's d over the cube of the mean linear susceptibility. The run bounds its own numerical error at 0.01 pm/V in an entry of d."]}, "run_times": {"this_property": ["r²SCAN DFPT Raman tensors and χ⁽²⁾ with their ground state (8 atoms, 4×4×4 k-mesh, 4×4×4 k-mesh for the density and further k-points of its own for the field's response): 14 s on 16 vCPUs (AMD EPYC)."]}}